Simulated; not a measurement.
{"formula": "LaSb3O9", "space_group": "Cmcm", "property": "point defect", "of": {"defect": "N on O's site", "site": ["O", "8f", 0, 0.1638, 0.6151]}, "method": {"name": "r²SCAN supercell at one k-point, searched from several starting structures in PBEsol, corrected for its size, and set against HSE06's band edges", "program": "VASP 6.6.1, with our DFT code for the band edges and the permittivity, our DFT code for the search for higher spins, and pydefect 0.10.1 for the correction", "known_error": "Twenty-four acceptors' levels were 0.26 eV from measured ones on average, and mostly too deep; formation energies were 0.5 eV off for Schottky and Frenkel pairs, nearly all in halides, and a like calculation of neutral oxygen vacancies was 0.8 eV off."}, "notes": ["Charges from +1 to −1 were calculated, in a supercell of 104 atoms whose images lie 11.0 Å apart. There, at one mean-value k-point, away from Γ, VASP relaxed eleven defect structures with PBEsol, and then, with r²SCAN, the best at each charge that the defect held. A relaxation stops, often at its first step in the second functional, once it is predicted to gain under 4 meV more in the first or 8 meV in the second, and that gain is counted. One that runs out of steps may have up to 50 meV left. The size correction (after Kumagai and Oba) uses a static permittivity of 12.7 to 19.9 by axis. Of three sites it is on the one that is lowest at a charge of −1, by 0.05 and 0.26 eV in PBEsol. Its other charges were started only there, and on another site its levels may differ. Of the five sites that O has, only three were calculated.", "N₂ and O₂ are taken as no richer than at 1000 K and 1 bar, and all else is at 0 K.", "The remaining notes are on the crystal's structure and ground state.", "The gap in r²SCAN is typically 20 to 30% too narrow, by our tests."], "structure": {"cell": {"a": 6.556, "b": 8.894, "c": 11.816}, "sites": [["La", "4c", 0, 0.2552, 0.25], ["Sb", "4a", 0, 0, 0], ["Sb", "8f", 0, 0.3783, 0.5917], ["O", "4c", 0, 0.5607, 0.25], ["O", "8f", 0, 0.1638, 0.6151], ["O", "8f", 0, 0.3961, 0.074], ["O", "16h", 0.196, 0.112, 0.0984]], "relaxed_in": "r²SCAN", "starting_structure": "a measured one from the Crystallography Open Database"}, "values": {"host_band_gap_eV": 3.51, "stable_charges": [1, 0, -1], "transition_levels": [{"charges": "+1/0", "above_valence_band_eV": null, "below_conduction_band_eV": null}, {"charges": "0/-1", "above_valence_band_eV": 2.41, "below_conduction_band_eV": 1.1}], "formation_energy_with_fermi_level_at_valence_band_top_eV": {"+1": null, "0": 3.97, "-1": 6.38}, "formation_energy_with_fermi_level_in_mid_gap_eV": 3.97, "growth_for_these_energies": {"favours_the_defect": "most", "chemical_potentials_from_elements_at_0_K_eV": {"N": -1.03, "O": -1.51}, "in_equilibrium_with": ["N₂ gas at 1000 K and 1 bar", "solid LaSbO₄ from the Materials Project", "solid LaSb₅O₁₂ from the Materials Project"]}, "unpaired_electrons": {"+1": null, "0": 1, "-1": 0}, "capture_of_a_carrier": {"charge_before": -1, "captures": "hole", "zero_phonon_line_eV": 2.41, "relaxation_energy_eV": 1.06, "mean_phonon_energy_meV": 54, "huang_rhys_factor": 19.6, "classical_barrier_to_nonradiative_capture_eV": 0.43, "emission_peak_if_radiative_eV": 1.35, "emission_width_at_300_K_eV": 0.64}}, "ground_state": {"method": "r²SCAN", "program": "our DFT code", "energy_above_hull_meV_per_atom": 0, "magnetic_order": "none"}, "notes_on_the_results": {"notes": ["Aligned by the mean electrostatic potential, HSE06's valence-band top lies 0.87 eV below r²SCAN's, and its conduction-band bottom 0.28 eV above r²SCAN's, whose gap is 2.37 eV with the supercell's settings. These values leave out spin–orbit coupling, which hardly changes the ground state's gap. Unless it is said below, a deep level stays put while those edges move, so its depth changes by that edge's shift.", "At a charge of −1, it has 2 Sb at 1.95 to 1.99 Å, where O had 2 Sb at 1.93 to 1.99 Å. At a charge of 0, with one unpaired electron and 82% of the atoms' spin on one N, it has 2 Sb at 2.03 to 2.09 Å, where O had 2 Sb at 1.93 to 1.99 Å, and lies 0.3 Å off the site. At a charge of +1, with two unpaired electrons and 77% of the atoms' spin on one N, it has 2 Sb at 2.08 to 2.13 Å, where O had 2 Sb at 1.93 to 1.99 Å.", "Where a closed shell's last filled and first empty orbitals lay close in energy and were at least partly localised, our DFT code relaxed it in r²SCAN both without spin and as a triplet. For the charge of +1, where they lay 0.07 eV apart, the triplet was then relaxed in VASP too, and there it lies 0.93 eV lower than the closed shell, and so takes its place. No state with opposed spins and no net moment was sought.", "At a charge of −1 the defect can capture a hole from the valence-band top, which frees 2.41 eV. The atoms then move, by 3.8 amu^½ Å in mass-weighted distance, and give 1.06 eV to phonons, so the emission peaks at 1.35 eV. Of that relaxation, 0.34 eV is the correction for the cell's size, mostly for the ions' polarisation beyond it. The motion and its forces are only those within the cell. By the forces that set off that motion, the phonons' mean energy is 54 meV, and so the Huang–Rhys factor is 20. That makes the band 0.56 eV wide at half its height in the cold, and 0.64 eV at 300 K. The two states' parabolas cross 0.43 eV up, which is the classical barrier to capture without light. Any error in HSE06's gap passes into these energies. Stiff modes rule the phonons' mean energy, so the Huang–Rhys factor is a lower bound. The hole is taken from its band's edge, though by this method it first traps itself in this crystal, by 0.43 eV, which would lower the zero-phonon line by as much. In our tests in GaN, this method's emission peaks were 0.15 to 0.9 eV too low.", "Each charge's spin was chosen at a k-point that splits degenerate levels, and in PBEsol unless another came close there or a triplet was run as above, so a higher one may be the true one. Only the nearest neighbours are listed, so longer bonds may be left out. HSE06 often makes so wide a gap too narrow, by a few tenths of an eV or, in the widest, by over 2 eV, so levels may lie further from one edge or both than is given, and one just inside the true gap may be missed. The edges' error also passes into the formation energies of charged states, and of those with a shallow or localised carrier.", "With two or more holes, this defect may have a lower structure than the search found, since the atoms around it can then bond or move in more ways than were tried. So the values that this is likeliest to change aren't given, and the others are for the structures that were found.", "The remaining notes are on the crystal's structure and ground state.", "The crystal's relaxation began in space group P2_1/m with 26 atoms in the primitive cell, and ended within 0.03 Å of the higher symmetry of space group Cmcm."]}, "run_times": {"this_property": ["Our DFT code, r²SCAN single point (26 atoms, 24 k-points): 29 s on 4 vCPUs (Intel Xeon).", "Our DFT code, r²SCAN single point (26 atoms, 120 k-points): 14 s on 16 vCPUs (AMD EPYC).", "Our DFT code, HSE06 single point (26 atoms, 24 k-points): 1.8 min on 16 vCPUs (AMD EPYC).", "Our DFT code, r²SCAN single point with band energies (26 atoms, 72 k-points, bands at 4 k-points): 9 s on 16 vCPUs (AMD EPYC).", "Our DFT code, r²SCAN DFPT Γ-point phonons, permittivity and Born charges with their ground state (26 atoms, 48 k-points, further k-points of its own for the field's response): 2.1 min on 16 vCPUs (AMD EPYC).", "pydefect, finite-size charge corrections, 13 runs: 2 to 5 s each on 4 vCPUs, summing to 33 s.", "Our DFT code, r²SCAN relaxation of a supercell's atoms, to compare its spins, 2 runs (104 atoms, 1 k-point): 2.6 min (3 steps) and 10 min (spin-polarised, 6 steps) on 4 vCPUs (Intel Xeon).", "Its runs, timed or not, include those on the perfect crystal, and any on an element, but not those behind its hull of competing phases."]}}